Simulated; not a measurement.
{"series": "on bare Al(111): MH₄ dissociates at its bond to H", "what_changes": "the central atom M", "about": "These values are gathered from the members' own records, and the series may have further members that aren't given here. A pair of members is compared in the methods that have both. The methods disagree on it if two put it in opposite orders, each by more than any stated margin, and it's otherwise too close to tell if one is within that margin. Signs are counted likewise. A percentage is null where the mean size is within the margin. Agreement between methods doesn't show that they're right.", "quantities": [{"quantity": "the barrier from the lowest earlier minimum on the surface to the saddle, in eV", "methods_and_checks": ["Plane-wave PAW DFT on slabs in the DFT code, with no zero-point terms. A learned potential proposed the structures, r²SCAN+rVV10 converged them, and any other method is a single point on those. This sort of step missed our check against measurements. Against 10 barriers from the gas to the dissociation of H₂, CH₄ and NH₃ on elemental metals, derived from experiments, r²SCAN+rVV10 was off by 0.34 eV on average (55% of their mean size), and too low in 9. Of 24 differences over 0.3 eV between those cases, r²SCAN+rVV10 had the right sign in 24, and was off by 0.26 eV (35%) on average. Most of the references are for a rigid face, where ours relaxes. That of H₂ on Ru is on the way in from the gas, where ours is a later saddle. No precursor was checked. RPBE has no dispersion term, so can put a state that dispersion binds, as it does a large adsorbed molecule, far too high. The methods' agreement is therefore also counted without it."], "members": [{"member": "Ge", "r²SCAN+rVV10": 0.67, "rev-vdW-DF2": 0.65, "RPBE": 0.8}, {"member": "Si", "note": "Its own record lists a doubt.", "r²SCAN+rVV10": 0.68, "rev-vdW-DF2": 0.72, "RPBE": 0.88}], "agreement": {"margin": 0.03, "all methods but RPBE": {"on_each_member's_sign": {"agree": 2, "disagree": 0}, "on_each_pair's_order": {"agree": 0, "disagree": 0, "too_close_to_tell": 1}}, "all methods": {"on_each_member's_sign": {"agree": 2, "disagree": 0}, "on_each_pair's_order": {"agree": 0, "disagree": 0, "too_close_to_tell": 1}}, "rev-vdW-DF2 against r²SCAN+rVV10": {"on_each_member's_sign": {"agree": 2, "disagree": 0}, "on_each_pair's_order": {"agree": 0, "disagree": 0, "too_close_to_tell": 1}, "mean_difference": 0.01, "mean_absolute_difference_as_percent_of_the_mean_size": 4.4, "mean_absolute_difference_in_changes_between_members_as_percent_of_their_mean_size": null}, "RPBE against r²SCAN+rVV10": {"on_each_member's_sign": {"agree": 2, "disagree": 0}, "on_each_pair's_order": {"agree": 0, "disagree": 0, "too_close_to_tell": 1}, "mean_difference": 0.165, "mean_absolute_difference_as_percent_of_the_mean_size": 24.4, "mean_absolute_difference_in_changes_between_members_as_percent_of_their_mean_size": null}}}, {"quantity": "the largest rise on the whole way from the reactants to the products, any desorption included, in eV", "methods_and_checks": ["Plane-wave PAW DFT on slabs in the DFT code, with no zero-point terms. A learned potential proposed the structures, r²SCAN+rVV10 converged them, and any other method is a single point on those. This sort of step missed our check against measurements. Against 10 barriers from the gas to the dissociation of H₂, CH₄ and NH₃ on elemental metals, derived from experiments, r²SCAN+rVV10 was off by 0.34 eV on average (55% of their mean size), and too low in 9. Of 24 differences over 0.3 eV between those cases, r²SCAN+rVV10 had the right sign in 24, and was off by 0.26 eV (35%) on average. Most of the references are for a rigid face, where ours relaxes. That of H₂ on Ru is on the way in from the gas, where ours is a later saddle. No precursor was checked. RPBE has no dispersion term, so can put a state that dispersion binds, as it does a large adsorbed molecule, far too high. The methods' agreement is therefore also counted without it."], "members": [{"member": "Ge", "r²SCAN+rVV10": 0.67, "rev-vdW-DF2": 0.65, "RPBE": 0.88}, {"member": "Si", "note": "Its own record lists a doubt.", "r²SCAN+rVV10": 0.68, "rev-vdW-DF2": 0.72, "RPBE": 0.96}], "agreement": {"margin": 0.03, "all methods but RPBE": {"on_each_member's_sign": {"agree": 2, "disagree": 0}, "on_each_pair's_order": {"agree": 0, "disagree": 0, "too_close_to_tell": 1}}, "all methods": {"on_each_member's_sign": {"agree": 2, "disagree": 0}, "on_each_pair's_order": {"agree": 0, "disagree": 0, "too_close_to_tell": 1}}, "rev-vdW-DF2 against r²SCAN+rVV10": {"on_each_member's_sign": {"agree": 2, "disagree": 0}, "on_each_pair's_order": {"agree": 0, "disagree": 0, "too_close_to_tell": 1}, "mean_difference": 0.01, "mean_absolute_difference_as_percent_of_the_mean_size": 4.4, "mean_absolute_difference_in_changes_between_members_as_percent_of_their_mean_size": null}, "RPBE against r²SCAN+rVV10": {"on_each_member's_sign": {"agree": 2, "disagree": 0}, "on_each_pair's_order": {"agree": 0, "disagree": 0, "too_close_to_tell": 1}, "mean_difference": 0.245, "mean_absolute_difference_as_percent_of_the_mean_size": 36.3, "mean_absolute_difference_in_changes_between_members_as_percent_of_their_mean_size": null}}}, {"quantity": "the saddle's energy from the gas, in eV", "methods_and_checks": ["Plane-wave PAW DFT on slabs in the DFT code, with no zero-point terms. A learned potential proposed the structures, r²SCAN+rVV10 converged them, and any other method is a single point on those. This sort of step missed our check against measurements. Against 10 barriers from the gas to the dissociation of H₂, CH₄ and NH₃ on elemental metals, derived from experiments, r²SCAN+rVV10 was off by 0.34 eV on average (55% of their mean size), and too low in 9. Of 24 differences over 0.3 eV between those cases, r²SCAN+rVV10 had the right sign in 24, and was off by 0.26 eV (35%) on average. Most of the references are for a rigid face, where ours relaxes. That of H₂ on Ru is on the way in from the gas, where ours is a later saddle. No precursor was checked. RPBE has no dispersion term, so can put a state that dispersion binds, as it does a large adsorbed molecule, far too high. The methods' agreement is therefore also counted without it."], "members": [{"member": "Ge", "r²SCAN+rVV10": 0.47, "rev-vdW-DF2": 0.44, "RPBE": 0.88}, {"member": "Si", "note": "Its own record lists a doubt.", "r²SCAN+rVV10": 0.5, "rev-vdW-DF2": 0.52, "RPBE": 0.96}], "agreement": {"margin": 0.03, "all methods but RPBE": {"on_each_member's_sign": {"agree": 2, "disagree": 0}, "on_each_pair's_order": {"agree": 0, "disagree": 0, "too_close_to_tell": 1}}, "all methods": {"on_each_member's_sign": {"agree": 2, "disagree": 0}, "on_each_pair's_order": {"agree": 0, "disagree": 0, "too_close_to_tell": 1}}, "rev-vdW-DF2 against r²SCAN+rVV10": {"on_each_member's_sign": {"agree": 2, "disagree": 0}, "on_each_pair's_order": {"agree": 0, "disagree": 0, "too_close_to_tell": 1}, "mean_difference": -0.005, "mean_absolute_difference_as_percent_of_the_mean_size": 5.2, "mean_absolute_difference_in_changes_between_members_as_percent_of_their_mean_size": 166.7}, "RPBE against r²SCAN+rVV10": {"on_each_member's_sign": {"agree": 2, "disagree": 0}, "on_each_pair's_order": {"agree": 0, "disagree": 0, "too_close_to_tell": 1}, "mean_difference": 0.435, "mean_absolute_difference_as_percent_of_the_mean_size": 89.7, "mean_absolute_difference_in_changes_between_members_as_percent_of_their_mean_size": 166.7}}}, {"quantity": "the adsorption energy, in eV", "methods_and_checks": ["Plane-wave PAW DFT on slabs in the DFT code, with no zero-point terms. A learned potential proposed the structures, r²SCAN+rVV10 converged them, and any other method is a single point on those. This sort of step missed our check against measurements. Against 10 barriers from the gas to the dissociation of H₂, CH₄ and NH₃ on elemental metals, derived from experiments, r²SCAN+rVV10 was off by 0.34 eV on average (55% of their mean size), and too low in 9. Of 24 differences over 0.3 eV between those cases, r²SCAN+rVV10 had the right sign in 24, and was off by 0.26 eV (35%) on average. Most of the references are for a rigid face, where ours relaxes. That of H₂ on Ru is on the way in from the gas, where ours is a later saddle. No precursor was checked. RPBE has no dispersion term, so can put a state that dispersion binds, as it does a large adsorbed molecule, far too high. The methods' agreement is therefore also counted without it."], "members": [{"member": "Ge", "r²SCAN+rVV10": -0.2, "rev-vdW-DF2": -0.2, "RPBE": 0.08}, {"member": "Si", "note": "Its own record lists a doubt.", "r²SCAN+rVV10": -0.19, "rev-vdW-DF2": -0.2, "RPBE": 0.08}], "agreement": {"margin": 0.03, "all methods but RPBE": {"on_each_member's_sign": {"agree": 2, "disagree": 0}, "on_each_pair's_order": {"agree": 0, "disagree": 0, "too_close_to_tell": 1}}, "all methods": {"on_each_member's_sign": {"agree": 0, "disagree": 2}, "on_each_pair's_order": {"agree": 0, "disagree": 0, "too_close_to_tell": 1}}, "rev-vdW-DF2 against r²SCAN+rVV10": {"on_each_member's_sign": {"agree": 2, "disagree": 0}, "on_each_pair's_order": {"agree": 0, "disagree": 0, "too_close_to_tell": 1}, "mean_difference": -0.005, "mean_absolute_difference_as_percent_of_the_mean_size": 2.6, "mean_absolute_difference_in_changes_between_members_as_percent_of_their_mean_size": null}, "RPBE against r²SCAN+rVV10": {"on_each_member's_sign": {"agree": 0, "disagree": 2}, "on_each_pair's_order": {"agree": 0, "disagree": 0, "too_close_to_tell": 1}, "mean_difference": 0.275, "mean_absolute_difference_as_percent_of_the_mean_size": 141.0, "mean_absolute_difference_in_changes_between_members_as_percent_of_their_mean_size": null}}}, {"quantity": "the reaction energy, in eV", "methods_and_checks": ["Plane-wave PAW DFT on slabs in the DFT code, with no zero-point terms. A learned potential proposed the structures, r²SCAN+rVV10 converged them, and any other method is a single point on those. This sort of step missed our check against measurements. Against 10 barriers from the gas to the dissociation of H₂, CH₄ and NH₃ on elemental metals, derived from experiments, r²SCAN+rVV10 was off by 0.34 eV on average (55% of their mean size), and too low in 9. Of 24 differences over 0.3 eV between those cases, r²SCAN+rVV10 had the right sign in 24, and was off by 0.26 eV (35%) on average. Most of the references are for a rigid face, where ours relaxes. That of H₂ on Ru is on the way in from the gas, where ours is a later saddle. No precursor was checked. RPBE has no dispersion term, so can put a state that dispersion binds, as it does a large adsorbed molecule, far too high. The methods' agreement is therefore also counted without it."], "members": [{"member": "Ge", "r²SCAN+rVV10": -0.1, "rev-vdW-DF2": -0.12, "RPBE": 0.37}, {"member": "Si", "note": "Its own record lists a doubt.", "r²SCAN+rVV10": 0.17, "rev-vdW-DF2": 0.11, "RPBE": 0.57}], "agreement": {"margin": 0.03, "all methods but RPBE": {"on_each_member's_sign": {"agree": 2, "disagree": 0}, "on_each_pair's_order": {"agree": 1, "disagree": 0}}, "all methods": {"on_each_member's_sign": {"agree": 1, "disagree": 1}, "on_each_pair's_order": {"agree": 1, "disagree": 0}}, "rev-vdW-DF2 against r²SCAN+rVV10": {"on_each_member's_sign": {"agree": 2, "disagree": 0}, "on_each_pair's_order": {"agree": 1, "disagree": 0}, "mean_difference": -0.04, "mean_absolute_difference_as_percent_of_the_mean_size": 29.6, "mean_absolute_difference_in_changes_between_members_as_percent_of_their_mean_size": 14.8}, "RPBE against r²SCAN+rVV10": {"on_each_member's_sign": {"agree": 1, "disagree": 1}, "on_each_pair's_order": {"agree": 1, "disagree": 0}, "mean_difference": 0.435, "mean_absolute_difference_as_percent_of_the_mean_size": 322.2, "mean_absolute_difference_in_changes_between_members_as_percent_of_their_mean_size": 25.9}}}]}